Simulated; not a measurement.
{"series": "Responses to fields and strains: AlN with n Mg on cation sites and n Hf on cation sites, in a cell of 48 formula units, stress-free", "what_changes": "the number n", "about": "These values are gathered from the members' own records, and the series may have further members that aren't given here. A pair of members is compared in the methods that have both. The methods disagree on it if two put it in opposite orders, each by more than any stated margin, and it's otherwise too close to tell if one is within that margin. Signs are counted likewise. A percentage is null where the mean size is within the margin. Agreement between methods doesn't show that they're right.", "quantities": [{"quantity": "the wurtzite phase's static permittivity along c", "methods_and_checks": ["DFT, for one domain at 0 K, from structures that the learned potential PET-MAD proposed. Each functional has its own relaxations. Against measurements, the static permittivity of stress-free cells in r²SCAN+rVV10 had errors of −35 to +15% (9 values) in AlN and its alloys."], "members": [{"member": "n = 0 (Al48N48)", "r²SCAN+rVV10": 9.15, "r²SCAN": 9.17, "PBEsol": 9.79, "LDA": 9.53, "HSE06": 9.15}, {"member": "n = 2 (Al44Mg2Hf2N48)", "r²SCAN+rVV10": 9.76, "r²SCAN": 9.78, "PBEsol": 10.45, "LDA": 10.18, "HSE06": 9.77}, {"member": "n = 4 (Al40Mg4Hf4N48)", "r²SCAN+rVV10": 10.76, "r²SCAN": 10.79, "PBEsol": 11.57, "LDA": 11.28, "HSE06": 10.79}, {"member": "n = 6 (Al36Mg6Hf6N48)", "r²SCAN+rVV10": 11.97, "r²SCAN": 11.93, "PBEsol": 12.88, "LDA": 12.7, "HSE06": 12.1}, {"member": "n = 8 (Al32Mg8Hf8N48)", "r²SCAN+rVV10": 11.94, "r²SCAN": 11.89, "PBEsol": 12.79, "LDA": 12.61, "HSE06": 12.02}, {"member": "n = 12 (Al24Mg12Hf12N48)", "r²SCAN+rVV10": 14.56, "r²SCAN": 14.28, "PBEsol": 16.06, "LDA": 16.26, "HSE06": 14.77}], "agreement": {"margin": 0.05, "all methods": {"on_each_member's_sign": {"agree": 6, "disagree": 0}, "on_each_pair's_order": {"agree": 14, "disagree": 0, "too_close_to_tell": 1}}, "r²SCAN against r²SCAN+rVV10": {"on_each_member's_sign": {"agree": 6, "disagree": 0}, "on_each_pair's_order": {"agree": 14, "disagree": 0, "too_close_to_tell": 1}, "mean_difference": -0.05, "mean_absolute_difference_as_percent_of_the_mean_size": 0.6, "mean_absolute_difference_in_changes_between_members_as_percent_of_their_mean_size": 5.2}, "PBEsol against r²SCAN+rVV10": {"on_each_member's_sign": {"agree": 6, "disagree": 0}, "on_each_pair's_order": {"agree": 14, "disagree": 0, "too_close_to_tell": 1}, "mean_difference": 0.9, "mean_absolute_difference_as_percent_of_the_mean_size": 7.9, "mean_absolute_difference_in_changes_between_members_as_percent_of_their_mean_size": 14.3}, "LDA against r²SCAN+rVV10": {"on_each_member's_sign": {"agree": 6, "disagree": 0}, "on_each_pair's_order": {"agree": 14, "disagree": 0, "too_close_to_tell": 1}, "mean_difference": 0.737, "mean_absolute_difference_as_percent_of_the_mean_size": 6.5, "mean_absolute_difference_in_changes_between_members_as_percent_of_their_mean_size": 22.0}, "HSE06 against r²SCAN+rVV10": {"on_each_member's_sign": {"agree": 6, "disagree": 0}, "on_each_pair's_order": {"agree": 14, "disagree": 0, "too_close_to_tell": 1}, "mean_difference": 0.0767, "mean_absolute_difference_as_percent_of_the_mean_size": 0.7, "mean_absolute_difference_in_changes_between_members_as_percent_of_their_mean_size": 4.2}}}, {"quantity": "the wurtzite phase's e33, in C/m²", "methods_and_checks": ["DFT, for one domain at 0 K, from structures that the learned potential PET-MAD proposed. Each functional has its own relaxations. Against measurements, the constants e of stress-free cells in r²SCAN+rVV10 had errors of −13 to +24% (14 values) in AlN and its alloys."], "members": [{"member": "n = 0 (Al48N48)", "r²SCAN+rVV10": 1.51, "r²SCAN": 1.46, "PBEsol": 1.59, "LDA": 1.64, "HSE06": 1.53}, {"member": "n = 2 (Al44Mg2Hf2N48)", "r²SCAN+rVV10": 1.7, "r²SCAN": 1.65, "PBEsol": 1.78, "LDA": 1.85, "HSE06": 1.73}, {"member": "n = 4 (Al40Mg4Hf4N48)", "r²SCAN+rVV10": 1.91, "r²SCAN": 1.85, "PBEsol": 1.99, "LDA": 2.07, "HSE06": 1.92}, {"member": "n = 6 (Al36Mg6Hf6N48)", "r²SCAN+rVV10": 2.43, "r²SCAN": 2.34, "PBEsol": 2.54, "LDA": 2.67, "HSE06": 2.46}, {"member": "n = 8 (Al32Mg8Hf8N48)", "r²SCAN+rVV10": 2.37, "r²SCAN": 2.27, "PBEsol": 2.45, "LDA": 2.58, "HSE06": 2.39}, {"member": "n = 12 (Al24Mg12Hf12N48)", "r²SCAN+rVV10": 3.27, "r²SCAN": 3.12, "PBEsol": 3.51, "LDA": 3.73, "HSE06": 3.31}], "agreement": {"margin": 0.015, "all methods": {"on_each_member's_sign": {"agree": 6, "disagree": 0}, "on_each_pair's_order": {"agree": 15, "disagree": 0}}, "r²SCAN against r²SCAN+rVV10": {"on_each_member's_sign": {"agree": 6, "disagree": 0}, "on_each_pair's_order": {"agree": 15, "disagree": 0}, "mean_difference": -0.0833, "mean_absolute_difference_as_percent_of_the_mean_size": 3.8, "mean_absolute_difference_in_changes_between_members_as_percent_of_their_mean_size": 5.9}, "PBEsol against r²SCAN+rVV10": {"on_each_member's_sign": {"agree": 6, "disagree": 0}, "on_each_pair's_order": {"agree": 15, "disagree": 0}, "mean_difference": 0.112, "mean_absolute_difference_as_percent_of_the_mean_size": 5.1, "mean_absolute_difference_in_changes_between_members_as_percent_of_their_mean_size": 7.8}, "LDA against r²SCAN+rVV10": {"on_each_member's_sign": {"agree": 6, "disagree": 0}, "on_each_pair's_order": {"agree": 15, "disagree": 0}, "mean_difference": 0.225, "mean_absolute_difference_as_percent_of_the_mean_size": 10.2, "mean_absolute_difference_in_changes_between_members_as_percent_of_their_mean_size": 17.2}, "HSE06 against r²SCAN+rVV10": {"on_each_member's_sign": {"agree": 6, "disagree": 0}, "on_each_pair's_order": {"agree": 15, "disagree": 0}, "mean_difference": 0.025, "mean_absolute_difference_as_percent_of_the_mean_size": 1.1, "mean_absolute_difference_in_changes_between_members_as_percent_of_their_mean_size": 1.7}}}, {"quantity": "the wurtzite phase's d33 with its plane clamped, in pm/V", "methods_and_checks": ["DFT, for one domain at 0 K, from structures that the learned potential PET-MAD proposed. Each functional has its own relaxations. Against measurements, the constants d of stress-free cells in r²SCAN+rVV10 had errors of −22 to +28% (9 values) in AlN and its alloys."], "members": [{"member": "n = 0 (Al48N48)", "r²SCAN+rVV10": 3.92, "r²SCAN": 3.81, "PBEsol": 4.48, "LDA": 4.43, "HSE06": 4.02}, {"member": "n = 2 (Al44Mg2Hf2N48)", "r²SCAN+rVV10": 4.98, "r²SCAN": 4.82, "PBEsol": 5.67, "LDA": 5.64, "HSE06": 5.12}, {"member": "n = 4 (Al40Mg4Hf4N48)", "r²SCAN+rVV10": 6.26, "r²SCAN": 6.06, "PBEsol": 7.16, "LDA": 7.14, "HSE06": 6.4}, {"member": "n = 6 (Al36Mg6Hf6N48)", "r²SCAN+rVV10": 9.89, "r²SCAN": 9.45, "PBEsol": 11.42, "LDA": 11.61, "HSE06": 10.2}, {"member": "n = 8 (Al32Mg8Hf8N48)", "r²SCAN+rVV10": 10.22, "r²SCAN": 9.74, "PBEsol": 11.72, "LDA": 11.94, "HSE06": 10.52}, {"member": "n = 12 (Al24Mg12Hf12N48)", "note": "Its own record lists a doubt. The wurtzite phase's softest strain has a modulus of 62 GPa in r²SCAN+rVV10, 67 GPa in r²SCAN, 43 GPa in PBEsol, 40 GPa in LDA and 60 GPa in HSE06, so the constants d that involve it are uncertain.", "r²SCAN+rVV10": 20.92, "r²SCAN": 19.47, "PBEsol": 26.19, "LDA": 26.9, "HSE06": 21.56}], "agreement": {"margin": 0.05, "all methods": {"on_each_member's_sign": {"agree": 6, "disagree": 0}, "on_each_pair's_order": {"agree": 15, "disagree": 0}}, "r²SCAN against r²SCAN+rVV10": {"on_each_member's_sign": {"agree": 6, "disagree": 0}, "on_each_pair's_order": {"agree": 15, "disagree": 0}, "mean_difference": -0.473, "mean_absolute_difference_as_percent_of_the_mean_size": 5.1, "mean_absolute_difference_in_changes_between_members_as_percent_of_their_mean_size": 7.6}, "PBEsol against r²SCAN+rVV10": {"on_each_member's_sign": {"agree": 6, "disagree": 0}, "on_each_pair's_order": {"agree": 15, "disagree": 0}, "mean_difference": 1.74, "mean_absolute_difference_as_percent_of_the_mean_size": 18.6, "mean_absolute_difference_in_changes_between_members_as_percent_of_their_mean_size": 25.6}, "LDA against r²SCAN+rVV10": {"on_each_member's_sign": {"agree": 6, "disagree": 0}, "on_each_pair's_order": {"agree": 15, "disagree": 0}, "mean_difference": 1.91, "mean_absolute_difference_as_percent_of_the_mean_size": 20.4, "mean_absolute_difference_in_changes_between_members_as_percent_of_their_mean_size": 30.1}, "HSE06 against r²SCAN+rVV10": {"on_each_member's_sign": {"agree": 6, "disagree": 0}, "on_each_pair's_order": {"agree": 15, "disagree": 0}, "mean_difference": 0.272, "mean_absolute_difference_as_percent_of_the_mean_size": 2.9, "mean_absolute_difference_in_changes_between_members_as_percent_of_their_mean_size": 3.2}}}, {"quantity": "the wurtzite phase's thickness coupling kt², in %", "methods_and_checks": ["DFT, for one domain at 0 K, from structures that the learned potential PET-MAD proposed. Each functional has its own relaxations. Against measurements, the coupling of stress-free cells in r²SCAN+rVV10 had errors of −4 to +94% (7 values) in AlN and its alloys."], "members": [{"member": "n = 0 (Al48N48)", "r²SCAN+rVV10": 6.8, "r²SCAN": 6.4, "PBEsol": 7.6, "LDA": 7.9, "HSE06": 7.1}, {"member": "n = 2 (Al44Mg2Hf2N48)", "r²SCAN+rVV10": 8.9, "r²SCAN": 8.4, "PBEsol": 9.8, "LDA": 10.4, "HSE06": 9.3}, {"member": "n = 4 (Al40Mg4Hf4N48)", "r²SCAN+rVV10": 11.1, "r²SCAN": 10.5, "PBEsol": 12.2, "LDA": 12.9, "HSE06": 11.4}, {"member": "n = 6 (Al36Mg6Hf6N48)", "r²SCAN+rVV10": 18.5, "r²SCAN": 17.3, "PBEsol": 20.2, "LDA": 21.6, "HSE06": 19.0}, {"member": "n = 8 (Al32Mg8Hf8N48)", "r²SCAN+rVV10": 18.6, "r²SCAN": 17.4, "PBEsol": 20.2, "LDA": 21.6, "HSE06": 19.1}, {"member": "n = 12 (Al24Mg12Hf12N48)", "r²SCAN+rVV10": 34.7, "r²SCAN": 32.5, "PBEsol": 39.3, "LDA": 41.0, "HSE06": 35.3}], "agreement": {"margin": 0.15, "all methods": {"on_each_member's_sign": {"agree": 6, "disagree": 0}, "on_each_pair's_order": {"agree": 14, "disagree": 0, "too_close_to_tell": 1}}, "r²SCAN against r²SCAN+rVV10": {"on_each_member's_sign": {"agree": 6, "disagree": 0}, "on_each_pair's_order": {"agree": 14, "disagree": 0, "too_close_to_tell": 1}, "mean_difference": -1.02, "mean_absolute_difference_as_percent_of_the_mean_size": 6.2, "mean_absolute_difference_in_changes_between_members_as_percent_of_their_mean_size": 6.6}, "PBEsol against r²SCAN+rVV10": {"on_each_member's_sign": {"agree": 6, "disagree": 0}, "on_each_pair's_order": {"agree": 14, "disagree": 0, "too_close_to_tell": 1}, "mean_difference": 1.78, "mean_absolute_difference_as_percent_of_the_mean_size": 10.9, "mean_absolute_difference_in_changes_between_members_as_percent_of_their_mean_size": 12.4}, "LDA against r²SCAN+rVV10": {"on_each_member's_sign": {"agree": 6, "disagree": 0}, "on_each_pair's_order": {"agree": 14, "disagree": 0, "too_close_to_tell": 1}, "mean_difference": 2.8, "mean_absolute_difference_as_percent_of_the_mean_size": 17.0, "mean_absolute_difference_in_changes_between_members_as_percent_of_their_mean_size": 18.2}, "HSE06 against r²SCAN+rVV10": {"on_each_member's_sign": {"agree": 6, "disagree": 0}, "on_each_pair's_order": {"agree": 14, "disagree": 0, "too_close_to_tell": 1}, "mean_difference": 0.433, "mean_absolute_difference_as_percent_of_the_mean_size": 2.6, "mean_absolute_difference_in_changes_between_members_as_percent_of_their_mean_size": 1.2}}}, {"quantity": "the wurtzite phase's C33, in GPa", "methods_and_checks": ["DFT, for one domain at 0 K, from structures that the learned potential PET-MAD proposed. Each functional has its own relaxations. Against measurements, the stiffness of stress-free cells in r²SCAN+rVV10 had errors of −16 to +14% (19 values) in AlN and its alloys."], "members": [{"member": "n = 0 (Al48N48)", "r²SCAN+rVV10": 384.0, "r²SCAN": 384.0, "PBEsol": 354.0, "LDA": 371.0, "HSE06": 381.0}, {"member": "n = 2 (Al44Mg2Hf2N48)", "r²SCAN+rVV10": 342.0, "r²SCAN": 342.0, "PBEsol": 314.0, "LDA": 328.0, "HSE06": 338.0}, {"member": "n = 4 (Al40Mg4Hf4N48)", "r²SCAN+rVV10": 305.0, "r²SCAN": 305.0, "PBEsol": 278.0, "LDA": 290.0, "HSE06": 301.0}, {"member": "n = 6 (Al36Mg6Hf6N48)", "r²SCAN+rVV10": 246.0, "r²SCAN": 248.0, "PBEsol": 222.0, "LDA": 230.0, "HSE06": 242.0}, {"member": "n = 8 (Al32Mg8Hf8N48)", "r²SCAN+rVV10": 232.0, "r²SCAN": 234.0, "PBEsol": 209.0, "LDA": 216.0, "HSE06": 228.0}, {"member": "n = 12 (Al24Mg12Hf12N48)", "r²SCAN+rVV10": 157.0, "r²SCAN": 160.0, "PBEsol": 134.0, "LDA": 138.0, "HSE06": 153.0}], "agreement": {"margin": 1.5, "all methods": {"on_each_member's_sign": {"agree": 6, "disagree": 0}, "on_each_pair's_order": {"agree": 15, "disagree": 0}}, "r²SCAN against r²SCAN+rVV10": {"on_each_member's_sign": {"agree": 6, "disagree": 0}, "on_each_pair's_order": {"agree": 15, "disagree": 0}, "mean_difference": 1.17, "mean_absolute_difference_as_percent_of_the_mean_size": 0.4, "mean_absolute_difference_in_changes_between_members_as_percent_of_their_mean_size": 1.5}, "PBEsol against r²SCAN+rVV10": {"on_each_member's_sign": {"agree": 6, "disagree": 0}, "on_each_pair's_order": {"agree": 15, "disagree": 0}, "mean_difference": -25.8, "mean_absolute_difference_as_percent_of_the_mean_size": 9.3, "mean_absolute_difference_in_changes_between_members_as_percent_of_their_mean_size": 3.5}, "LDA against r²SCAN+rVV10": {"on_each_member's_sign": {"agree": 6, "disagree": 0}, "on_each_pair's_order": {"agree": 15, "disagree": 0}, "mean_difference": -15.5, "mean_absolute_difference_as_percent_of_the_mean_size": 5.6, "mean_absolute_difference_in_changes_between_members_as_percent_of_their_mean_size": 2.4}, "HSE06 against r²SCAN+rVV10": {"on_each_member's_sign": {"agree": 6, "disagree": 0}, "on_each_pair's_order": {"agree": 15, "disagree": 0}, "mean_difference": -3.83, "mean_absolute_difference_as_percent_of_the_mean_size": 1.4, "mean_absolute_difference_in_changes_between_members_as_percent_of_their_mean_size": 0.3}}}]}